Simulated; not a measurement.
{"formula": "CaAl4S7", "space_group": "Pmn2_1", "property": "point defect", "of": {"defect": "Li on Ca's site"}, "method": {"name": "r²SCAN supercell at one k-point, searched from several starting structures in PBEsol, corrected for its size, and set against HSE06's band edges", "program": "VASP 6.6.1, with our DFT code for the band edges and the permittivity, and pydefect 0.10.1 for the correction", "known_error": "Twenty-four acceptors' levels were 0.26 eV from measured ones on average, and mostly too deep, and localised holes were up to 0.8 eV too deep; formation energies were 0.5 eV off for Schottky and Frenkel pairs, nearly all in halides, and a like calculation of neutral oxygen vacancies was 0.8 eV off."}, "notes": ["Charges from +3 to −1 were calculated, in a supercell of 96 atoms whose images lie 12.5 Å apart. There, at one mean-value k-point, away from Γ, VASP relaxed 14 defect structures with PBEsol, and then, with r²SCAN, the best at each charge that the defect held. A relaxation stops, often at its first step in the second functional, once it is predicted to gain under 4 meV more in the first or 8 meV in the second, and that gain is counted. One that runs out of steps may have up to 50 meV left. The size correction (after Kumagai and Oba) uses a static permittivity of 6.9 to 8.2 by axis.", "This Li has no valence electron left to give once the defect's charge is −1, so at +1 the further holes are on the host's atoms. Only the nearest neighbours are listed, so longer bonds may be left out. HSE06 often makes so wide a gap too narrow, by a few tenths of an eV or, in the widest, by over 2 eV, so levels may lie further from one edge or both than is given, and one just inside the true gap may be missed. The edges' error also passes into the formation energies of charged states, and of those with a shallow or localised carrier.", "The remaining notes are on the crystal's structure and ground state.", "The gap in r²SCAN is typically 20 to 30% too narrow, by our tests."], "caution": "Some of these results are doubtful; see the notes after them.", "structure": {"cell": {"a": 15.119, "b": 6.263, "c": 6.065}, "sites": [["Ca", "2a", 0, 0.0793, 0], ["Al", "4b", 0.1203, 0.6522, 0.2228], ["Al", "4b", 0.2493, 0.8352, 0.7341], ["S", "2a", 0, 0.812, 0.3603], ["S", "4b", 0.1184, 0.7286, 0.8612], ["S", "4b", 0.1191, 0.3064, 0.3114], ["S", "4b", 0.2448, 0.8176, 0.3543]], "relaxed_in": "r²SCAN", "starting_structure": "a guess, made by putting other elements into another crystal's structure, and relaxing or resizing it with learned potentials"}, "values": {"host_band_gap_eV": 4.52, "stable_charges": [1, 0, -1], "transition_levels": [{"charges": "+1/0", "above_valence_band_eV": null, "below_conduction_band_eV": null}, {"charges": "0/-1", "above_valence_band_eV": 1.25, "below_conduction_band_eV": 3.27, "kind": "hole localised at the defect"}], "formation_energy_with_fermi_level_at_valence_band_top_eV": {"+1": 0.65, "0": 0.73, "-1": 1.98}, "formation_energy_with_fermi_level_in_mid_gap_eV": -0.28, "growth_for_these_energies": {"favours_the_defect": "most", "chemical_potentials_from_elements_at_0_K_eV": {"Li": -2.79, "Ca": -5.25}, "in_equilibrium_with": ["the phases into which the crystal would decompose, in its place", "elemental S", "solid Al₂S₃ from the Materials Project", "solid CaAl₂S₄ from the Materials Project", "solid LiAlS₂ from the Materials Project"]}, "unpaired_electrons": {"+1": 0, "0": 1, "-1": 0}, "capture_of_a_carrier": {"charge_before": 0, "captures": "electron", "zero_phonon_line_eV": 3.27, "relaxation_energy_eV": 0.59, "mean_phonon_energy_meV": 46, "huang_rhys_factor": 12.7, "classical_barrier_to_nonradiative_capture_eV": 3.03, "emission_peak_if_radiative_eV": 2.68, "emission_width_at_300_K_eV": 0.46}}, "ground_state": {"method": "r²SCAN", "program": "our DFT code", "energy_above_hull_meV_per_atom": 53, "magnetic_order": "none"}, "notes_on_the_results": {"notes": ["Aligned by the mean electrostatic potential, HSE06's valence-band top lies 0.45 eV below r²SCAN's, and its conduction-band bottom 0.16 eV above r²SCAN's, whose gap is 3.92 eV with the supercell's settings. Unless it is said below, a deep level stays put while those edges move, so its depth changes by that edge's shift.", "The level (+1/0) isn't settled, since if the localised hole comes out too deep, it comes out too near the valence band. The crossing (+1/−1) doesn't depend on that, and lies 0.67 eV above the valence-band top. At the level (0/−1) the hole is localised on a single S (one with 2 Al neighbours). Its energy is taken from the orbital that it empties, in the distorted cell with that orbital filled, since r²SCAN would spread it out, and moves with the valence-band top from r²SCAN to HSE06.", "At a charge of −1, it has 3 S at 2.37 to 2.44 Å, where Ca had 5 S at 2.75 to 2.97 Å (of which 2 S are now 3.95 Å away), and lies 1.2 Å off the site. At a charge of +1, it has 3 S at 2.44 to 2.60 Å, where Ca had 5 S at 2.75 to 2.97 Å (of which 2 S are now 4.05 to 4.54 Å away), and lies 1.1 Å off the site, and one S atom has moved 1.4 Å towards the defect's site, and two S have formed a bond of 2.16 Å. At a charge of 0 the defect has the localised hole. 77% of its orbital is on one S. The S's 2 bonds to Al, of 2.19 Å, lengthen by 0.12 Å. The S moves 0.26 Å relative to those neighbours.", "These energies put the crystal 53 meV per atom above its competing phases of other formulas, so it is taken as level with them, which narrows the chemical potentials' range or fixes them.", "At a charge of 0 the defect can capture an electron from the conduction-band bottom, which frees 3.27 eV. The atoms then move, by 2.9 amu^½ Å in mass-weighted distance, and give 0.59 eV to phonons, so the emission peaks at 2.68 eV. Of that relaxation, 0.15 eV is the correction for the cell's size, mostly for the ions' polarisation beyond it. The motion and its forces are only those within the cell. By the forces that set off that motion, the phonons' mean energy is 46 meV, and so the Huang–Rhys factor is 13. That makes the band 0.39 eV wide at half its height in the cold, and 0.46 eV at 300 K. The two states' parabolas cross 3.0 eV up, which is the classical barrier to capture without light. Any error in HSE06's gap passes into these energies. Stiff modes rule the phonons' mean energy, so the Huang–Rhys factor is a lower bound. In our tests in GaN, this method's emission peaks were 0.15 to 0.9 eV too low.", "By this method a hole also traps itself in the perfect crystal, by 0.45 eV, so no more than the rest of its depth binds it to the defect.", "These numbers aren't settled, and are only for information. Counted from the valence-band top, the runs put the level (+1/0) at 0.09 eV.", "With the Fermi level less than 2.54 eV below the conduction-band bottom its energy is below zero, so it would form until it had pushed the Fermi level back. No growth is in equilibrium with so unstable a crystal. Its own atoms' chemical potentials are on average 0.05 eV higher than those that are used, and one element's may be many times that, which would shift the formation energies, but not the levels."]}, "run_times": {"this_property": ["Our DFT code, r²SCAN single point (24 atoms, 18 k-points): 22 s on 4 vCPUs (AMD EPYC).", "Our DFT code, HSE06 single point with band energies (24 atoms, 12 k-points, bands at 5 k-points): 2.7 min on 16 vCPUs (AMD EPYC).", "Our DFT code, r²SCAN single point with band energies (24 atoms, 36 k-points, bands at 4 k-points): 35 s on 4 vCPUs (AMD EPYC).", "Our DFT code, r²SCAN DFPT Γ-point phonons, permittivity and Born charges with their ground state (24 atoms, 18 k-points, further k-points of its own for the field's response): 76 s on 16 vCPUs (AMD EPYC).", "pydefect, finite-size charge corrections, 23 runs: 2 to 4 s each on 4 vCPUs (AMD EPYC), summing to 60 s.", "Its runs, timed or not, include those on the perfect crystal, and any on an element, but not those behind its hull of competing phases."]}}